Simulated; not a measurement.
{"formula": "C6H9KO8", "space_group": "P2_1", "property": "electric field gradients and quadrupole couplings", "method": {"name": "r²SCAN+rVV10", "program": "dft", "known_error": "In our tests on 74 crystals, 83 quadrupole couplings of various elements lay typically 10% from the measured ones, and within 25% four times in five, though small ones can be far off."}, "notes": ["The gradients are for atoms at rest. Vzz is the tensor's principal value of largest size. A coupling is the size of eQVzz/h, for the isotope's tabulated quadrupole moment Q (Stone, IAEA, INDC(NDS)-0833, 2021). A site's number counts its element's sites in the structure's order.", "Our tests had no ²H. Where water or a CH₃, NH₃ or NH₄ group turns, a measured coupling is an average, and can be far smaller.", "The remaining notes are on the crystal's structure and ground state.", "The gap in r²SCAN+rVV10 is typically 20 to 30% too narrow, by our tests."], "caution": "Some of these results are doubtful; see the notes after them.", "structure": {"cell": {"a": 4.742, "b": 10.689, "c": 8.313, "beta": 90.95}, "sites": [["K", "2a", 0.1667, -0.0001, 0.2829], ["H", "2a", -0.014, 0.864, 0.8884], ["H", "2a", 0.0549, 0.2488, 0.5184], ["H", "2a", 0.1459, 1, 0.7241], ["H", "2a", 0.136, 0.1603, 0.9317], ["H", "2a", 0.253, 0.7782, 0.0785], ["H", "2a", 0.2708, 0.5968, 0.3298], ["H", "2a", 0.3808, 0.2446, 0.1315], ["H", "2a", 0.3547, 0.5201, 0.0418], ["H", "2a", 0.4216, 0.4152, 0.3943], ["C", "2a", 0.2797, 0.7689, 0.6368], ["C", "2a", 0.3041, 0.9586, 0.8053], ["C", "2a", 0.3777, 0.6505, 0.2369], ["C", "2a", 0.4024, 0.2344, 0.6794], ["C", "2a", 0.4806, 0.8665, 0.7063], ["C", "2a", 0.4793, 0.0622, 0.8827], ["O", "2a", 0.1177, 0.815, 0.5245], ["O", "2a", 0.1686, 0.894, 0.9321], ["O", "2a", 0.1679, 0.722, 0.1572], ["O", "2a", 0.2538, 0.1775, 0.5714], ["O", "2a", 0.2738, 0.6616, 0.6892], ["O", "2a", 0.3085, 0.1321, 0.9894], ["O", "2a", 0.3039, 0.3102, 0.2012], ["O", "2a", 0.3771, 0.3449, 0.7201]], "relaxed_in": "r²SCAN+rVV10", "starting_structure": "a measured one from the Crystallography Open Database"}, "values": {"sites": {"K": {"Vzz_1e21_V_per_m2": -1.86, "asymmetry": 0.88, "Vzz_axis": "towards a neighbouring O", "isotope": "39K", "quadrupole_coupling_size_MHz": 2.71, "highest_NQR_line_MHz": 1.52}, "H1": {"Vzz_1e21_V_per_m2": 3.05, "asymmetry": 0.19, "isotope": "2H", "quadrupole_coupling_size_MHz": 0.211, "highest_NQR_line_MHz": 0.168}, "H2": {"Vzz_1e21_V_per_m2": 0.51, "asymmetry": 0.54, "isotope": "2H", "quadrupole_coupling_size_MHz": 0.035, "highest_NQR_line_MHz": 0.031}, "H3": {"Vzz_1e21_V_per_m2": 2.6, "asymmetry": 0.04, "isotope": "2H", "quadrupole_coupling_size_MHz": 0.179, "highest_NQR_line_MHz": 0.136}, "H4": {"Vzz_1e21_V_per_m2": 3.05, "asymmetry": 0.19, "isotope": "2H", "quadrupole_coupling_size_MHz": 0.211, "highest_NQR_line_MHz": 0.168}, "H5": {"Vzz_1e21_V_per_m2": 3.42, "asymmetry": 0.14, "isotope": "2H", "quadrupole_coupling_size_MHz": 0.236, "highest_NQR_line_MHz": 0.186}, "H6": {"Vzz_1e21_V_per_m2": 2.67, "asymmetry": 0.07, "isotope": "2H", "quadrupole_coupling_size_MHz": 0.184, "highest_NQR_line_MHz": 0.141}, "H7": {"Vzz_1e21_V_per_m2": 3.25, "asymmetry": 0.16, "isotope": "2H", "quadrupole_coupling_size_MHz": 0.224, "highest_NQR_line_MHz": 0.177}, "H8": {"Vzz_1e21_V_per_m2": 2.6, "asymmetry": 0.06, "isotope": "2H", "quadrupole_coupling_size_MHz": 0.18, "highest_NQR_line_MHz": 0.138}, "H9": {"Vzz_1e21_V_per_m2": 2.62, "asymmetry": 0.06, "isotope": "2H", "quadrupole_coupling_size_MHz": 0.181, "highest_NQR_line_MHz": 0.139}, "C1": {"Vzz_1e21_V_per_m2": 3.89, "asymmetry": 0.59}, "C2": {"Vzz_1e21_V_per_m2": 3.47, "asymmetry": 0.33}, "C3": {"Vzz_1e21_V_per_m2": 3.43, "asymmetry": 0.19}, "C4": {"Vzz_1e21_V_per_m2": 3.78, "asymmetry": 0.42}, "C5": {"Vzz_1e21_V_per_m2": 3.44, "asymmetry": 0.2}, "C6": {"Vzz_1e21_V_per_m2": 3.62, "asymmetry": 0.25}, "O1": {"Vzz_1e21_V_per_m2": 11.1, "asymmetry": 0.29, "isotope": "17O", "quadrupole_coupling_size_MHz": 6.85, "highest_NQR_line_MHz": 2.02}, "O2": {"Vzz_1e21_V_per_m2": -15.7, "asymmetry": 0.97, "isotope": "17O", "quadrupole_coupling_size_MHz": 9.7, "highest_NQR_line_MHz": 2.58}, "O3": {"Vzz_1e21_V_per_m2": -16.1, "asymmetry": 0.92, "isotope": "17O", "quadrupole_coupling_size_MHz": 9.99, "highest_NQR_line_MHz": 2.67}, "O4": {"Vzz_1e21_V_per_m2": 10.4, "asymmetry": 0.74, "isotope": "17O", "quadrupole_coupling_size_MHz": 6.43, "highest_NQR_line_MHz": 1.78}, "O5": {"Vzz_1e21_V_per_m2": -13.8, "asymmetry": 0.21, "isotope": "17O", "quadrupole_coupling_size_MHz": 8.54, "highest_NQR_line_MHz": 2.54}, "O6": {"Vzz_1e21_V_per_m2": -16.0, "asymmetry": 0.95, "isotope": "17O", "quadrupole_coupling_size_MHz": 9.92, "highest_NQR_line_MHz": 2.65}, "O7": {"Vzz_1e21_V_per_m2": -16.0, "asymmetry": 0.94, "isotope": "17O", "quadrupole_coupling_size_MHz": 9.93, "highest_NQR_line_MHz": 2.65}, "O8": {"Vzz_1e21_V_per_m2": -13.7, "asymmetry": 0.27, "isotope": "17O", "quadrupole_coupling_size_MHz": 8.49, "highest_NQR_line_MHz": 2.51}}}, "ground_state": {"method": "r²SCAN+rVV10", "program": "dft", "energy_above_hull_meV_per_atom": 153, "magnetic_order": "none"}, "notes_on_the_results": {"notes": ["Where the asymmetry is near 1, Vzz's sign and axis say little."]}, "run_times": {"this_property": ["r²SCAN+rVV10 single point with electric field gradients (48 atoms, 96 k-points): 29 s on 16 vCPUs (AMD EPYC)."]}}